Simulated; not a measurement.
{"formula": "Hg(IO3)2", "space_group": "P2_1", "property": "band gap under pressure", "method": {"name": "r²SCAN+rVV10, from cells of slightly less and more volume with the shape and atoms relaxed, at 0 K", "program": "dft", "known_error": "In our tests of r²SCAN on nine mostly stiff crystals without moments, the gap's dE/d ln V was on average 1.0 eV from the measured one and its dE/dP 7 meV per GPa, though a soft crystal's error per GPa can be many times that."}, "notes": ["Its molecules, chains or layers are only weakly bound to one another, so the modulus, and any slope per GPa, is rough.", "The slopes leave out spin–orbit coupling, which can change them.", "The remaining notes are on the crystal's structure and ground state.", "The gap in r²SCAN+rVV10 is typically 20 to 30% too narrow, by our tests."], "caution": "Some of these results are doubtful; see the notes after them.", "structure": {"cell": {"a": 5.707, "b": 5.616, "c": 8.915, "beta": 102.88}, "sites": [["Hg", "2a", 0.0792, 0, 0.1724], ["I", "2a", 0.2741, 0.4816, 0.5724], ["I", "2a", 0.4355, 0.5209, 0.1526], ["O", "2a", 0.0355, 0.6902, 0.5812], ["O", "2a", 0.1688, 0.3369, 0.0686], ["O", "2a", 0.2294, 0.3216, 0.7449], ["O", "2a", 0.3109, 0.6704, 0.3022], ["O", "2a", 0.3375, 0.7552, 0.0113], ["O", "2a", 0.4714, 0.1718, 0.3402]], "relaxed_in": "r²SCAN+rVV10", "starting_structure": "a measured one from the Crystallography Open Database"}, "values": {"gap_slope_with_pressure_meV_per_GPa": 10.5, "gap_slope_with_log_volume_eV": -0.5, "least_direct_gap_slope_with_log_volume_eV": -0.55, "hydrostatic_bulk_modulus_GPa": 47.2}, "ground_state": {"method": "r²SCAN+rVV10", "program": "dft", "energy_above_hull_meV_per_atom": 0, "band_gap_eV": 3.24, "band_gap_with_spin_orbit_eV": 3.16, "magnetic_order": "none"}, "notes_on_the_results": {"notes": ["With 2% less and more volume (steps of 0.02 in ln V), and the shape and atoms relaxed, the pressure changes by +1.01 and −0.88 GPa, which is a bulk modulus of 47.2 GPa. Each 1% of volume changes a by 0.33%, b by 0.26% and c by 0.38%, and the angles too.", "The r²SCAN+rVV10 gap changes by +9 meV when squeezed and by −11 meV when stretched, so dE/d ln V is −0.50 eV and dE/dP is 10.5 meV per GPa.", "The least direct gap changes by +11 meV when squeezed and by −11 meV when stretched, so its dE/d ln V is −0.55 eV and its dE/dP is 11.7 meV per GPa.", "A slope of under 1 eV in the volume is within the method's error, so even its sign is unsure."]}, "run_times": {"this_property": ["r²SCAN+rVV10 relaxation in a fixed cell, 7 runs (18 atoms, 160 k-points): from 19 s (1 step) to 72 s (7 steps) on 16 vCPUs (AMD EPYC), summing to 6.3 min.", "r²SCAN+rVV10 single point with band energies, 3 runs (18 atoms, 36 k-points): from 16 s (bands at 56 k-points) to 19 s (bands at 81 k-points) on 16 vCPUs (AMD EPYC), summing to 51 s.", "Together these used 1.9 vCPU-hours."]}}